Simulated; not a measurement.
{"formula": "EuZnGeS4", "space_group": "Fddd", "property": "Mössbauer parameters", "of": {"nucleus": "151Eu"}, "method": {"name": "r²SCAN", "program": "dft", "known_error": "In our tests its isomer shifts missed 26 measured ones by 1.3 mm/s on average, of a range of 14."}, "notes": ["The parameters are for atoms at rest. Velocities are for the γ ray of 21.54 keV. The coupling is eQVzz, for the ground level's tabulated quadrupole moment Q of +903 mb (Stone, IAEA, INDC(NDS)-0833, 2021). A site's number counts its element's sites in the structure's order.", "The isomer shift is against EuF₃, from the density at the nucleus by a straight line that is fitted to the measured shifts of 26 sites. It spreads the shifts of Eu(II) about half as widely again as they are measured. For Eu(III) it has held only in oxides and a fluoride. Beside Cl and Br, r²SCAN left that ion partly divalent, and its shift 4 mm/s too low. We haven't compared this nucleus's calculated couplings with measured ones.", "Spin–orbit coupling is left out, which can move the gradients at and beside Eu. In our tests it moved some heavy elements' by next to nothing, and Bi's in Bi₂Se₃ by over half.", "The gradients are those of the magnetic state, whose order, uneven filling of the orbitals or slight distortion can give a site a gradient or an asymmetry that the structure's symmetry forbids.", "In a metal, Eu that is really trivalent or of intermediate valence can come out too nearly divalent, with a shift that is several mm/s too low.", "The remaining notes are on the crystal's structure and ground state.", "r²SCAN can make the volume of a compound of divalent Eu 5% too small.", "r²SCAN can choose the wrong magnetic order in a metal."], "caution": "The crystal's structure or ground state is in some doubt; see the notes after the results.", "values": {"sites": {"Eu1": {"isomer_shift_mm_per_s": -11.6, "quadrupole_coupling_mm_per_s": -8.25, "Vzz_1e21_V_per_m2": -6.57, "asymmetry": 0.71, "Vzz_axis": "along b"}, "Eu2": {"isomer_shift_mm_per_s": -12.5, "quadrupole_coupling_mm_per_s": -13.27, "Vzz_1e21_V_per_m2": -10.6, "asymmetry": 0.75, "Vzz_axis": "along c"}, "Eu3": {"isomer_shift_mm_per_s": -11.9, "quadrupole_coupling_mm_per_s": 13.19, "Vzz_1e21_V_per_m2": 10.5, "asymmetry": 0.7, "Vzz_axis": "at 85° to its shortest bond (to S)"}}, "mean_isomer_shift_mm_per_s": -12.0}, "structure": {"origin_choice": 2, "cell": {"a": 12.191, "b": 20.428, "c": 20.531}, "sites": [["Eu", "8a", 0.125, 0.125, 0.125], ["Eu", "8b", 0.125, 0.125, 0.625], ["Eu", "16g", 0.125, 0.125, 0.3695], ["Zn", "32h", 0.0873, 0.2958, 0.2467], ["Ge", "32h", 0.1304, 0.2598, 0.7526], ["S", "32h", 0.0086, -0.0012, 0.9115], ["S", "32h", 0.0053, 0.2505, 0.6684], ["S", "32h", 0.0094, 0.344, 0.4998], ["S", "32h", 0.0176, 0.0795, 0.751]], "relaxed_in": "r²SCAN", "starting_structure": "a measured one from the Crystallography Open Database"}, "ground_state": {"method": "r²SCAN", "program": "dft", "energy_above_hull_meV_per_atom": 46, "magnetic_order": "ferrimagnetic", "kind_of_order_is_decided_in_this_method": false}, "notes_on_the_results": {"notes": ["No hyperfine field is given, since in our tests at Eu and Gd its contact part was 3 to 8 times the whole measured field.", "The remaining notes are on the crystal's structure and ground state.", "The magnetic order is undecided, since the lowest states are too close to rank with confidence.", "r²SCAN puts europium's filled 4f states too high, which often closes a gap, and then makes its magnetic order unreliable. In that functional the crystal's electrons nearly fill whole bands, so the real one may well be a semiconductor."]}, "run_times": {"this_property": ["r²SCAN single point with electric field gradients, 2 runs (56 atoms, 105 k-points, spin-polarised): 1.8 to 2.5 h each on 32 vCPUs (Intel Xeon).", "r²SCAN single point with electric field gradients (56 atoms, 45 k-points, spin-polarised): 13 min on 16 vCPUs (Intel Xeon).", "Together these used 139 vCPU-hours."]}}